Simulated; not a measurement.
{"formula": "Cu3Si", "space_group": "I4/mmm", "property": "surface energy and work function", "of": {"face": "(1 0 1)", "terminations": ["Si, with Cu at 0.43 Å and Cu at 0.87 Å beneath it as cut", "Cu, with Si at 0.44 Å, Cu at 0.87 Å and Cu at 1.31 Å beneath it as cut"]}, "method": {"name": "r²SCAN on a slab", "program": "dft", "known_error": "In our r²SCAN tests, work functions were 0.2 eV too low on average and up to 0.7 (37 faces of 16 crystals), and five elements' mean surface energies within 21% of measurement; compounds' are untested."}, "notes": ["The surface stress is rough: in our test on one face of a metal, it went from 0.8 to 1.9 N/m with the mesh and the thickness.", "The cut breaks 37.6 Cu–Si (2.52 to 2.56 Å) and 30.1 Cu–Cu (2.52 to 2.56 Å) bonds per nm², for the two new faces together.", "The slab's two sides differ, so its energy and stress are their means, and any pair of numbers is in the order of the terminations.", "The slab is bare and stoichiometric. A learned potential (PET-OMat) chose its cut and starting positions, from which r²SCAN relaxed it, with its middle held. A reconstruction may have been missed, and no other thickness was tried."], "caution": "The crystal's structure or ground state is in some doubt; see the notes after the results.", "values": {"mean_surface_energy_J_per_m2": 1.62, "work_function_eV": [4.89, 4.49], "mean_tensile_surface_stress_averaged_over_directions_N_per_m": 1.2, "outer_atoms_move_out_from_slab_middle_A": [{"Si": -0.17}, {"Cu": -0.13}]}, "structure": {"cell": {"a": 3.599, "c": 14.343}, "sites": [["Cu", "4c", 0, 0.5, 0], ["Cu", "4d", 0, 0.5, 0.25], ["Cu", "4e", 0, 0, 0.1235], ["Si", "4e", 0, 0, 0.3733]], "relaxed_in": "r²SCAN", "starting_structure": "a calculated one from the Alexandria database", "slab": {"atoms": 24, "thickness_A": 10.5, "surface_cell": {"a": 3.6, "b": 7.61, "gamma": 103.7}}}, "ground_state": {"method": "r²SCAN", "program": "dft", "energy_above_hull_meV_per_atom": 36, "magnetic_order": "none"}, "notes_on_the_results": {"notes": ["Another cut of this face gives 1.57 J/m².", "Another cut of this face gives 1.62 J/m².", "The remaining notes are on the crystal's structure and ground state.", "Another structure of this formula, one built by analogy in space group Pmmn, lies 24 meV per atom below the crystal."]}, "run_times": {"this_property": ["The learned potential PET-OMat, first guess at the structure, which DFT may not use (8 atoms): 12 s on 4 vCPUs (AMD EPYC).", "The learned potential PET-OMat, screening and relaxations of candidate slabs, 3 runs (at most 112 atoms): from 30 s (1 face) to 5.1 min (14 faces) on 16 vCPUs (AMD EPYC), summing to 6.9 min.", "r²SCAN relaxation in a fixed cell, 6 runs (cell with vacuum): from 13 s (16 atoms, 121 k-points, 4 steps) to 96 s (48 atoms, 30 k-points, 5 steps) on 16 vCPUs (AMD EPYC), summing to 4.9 min.", "r²SCAN single point, 6 runs: from 43 s (8 atoms, 2,112 k-points) to 2.1 min (48 atoms, 64 k-points, cell with vacuum) on 16 vCPUs (AMD EPYC), summing to 7.8 min.", "r²SCAN single point, 4 runs: from 53 s (16 atoms, 256 k-points, cell with vacuum) to 1.9 min (8 atoms, 2,432 k-points) on 4 vCPUs (AMD EPYC), summing to 5.0 min.", "Together these used 5.6 vCPU-hours.", "These runs were for 6 cuts of its faces together."]}}